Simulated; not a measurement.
{"formula": "C11H9ClN4OS2", "space_group": "P-1", "property": "relaxed structure and formation energy", "method": {"name": "r²SCAN+rVV10", "program": "dft", "known_error": "On molecular and organic crystals with hydrogen in our tests, none with a Hubbard U, it put 14 formation energies 0.1 eV per atom below their measured enthalpies, and made volumes 5% too small, on average. Its competing phases and elements may have used any of our builds. Put on one zero, their energies agreed within 0.13 meV per atom in nine of ten, but about one magnetic run in fifty ended in another state."}, "notes": ["The hull is built from a list of measured and predicted phases of these elements, in the same method. Most of those were relaxed by a learned potential and then loosely by DFT, which in a few left the potential's cell as it was.", "The formation energy leaves out zero-point energy, which matters with so much hydrogen, and in our tests those of compounds rich in N–H bonds lay 0.06 to 0.19 eV per atom below their measured enthalpies.", "The cohesive energy is relative to free atoms, and not to free molecules.", "An organic compound can lie far above the hull and still keep, since its bonds change only over high barriers.", "The groups are judged by their atoms' distances, and leave out bonds to metals.", "A label such as C1 counts that element's sites, in the structure's order.", "The formation energy is relative to graphite, H₂ molecules, O₂ molecules, N₂ molecules, orthorhombic S₈ and Cl₂ molecules.", "Our list of phases has no other structure of this formula, so none was compared.", "In a crystal of molecules, the gap in r²SCAN+rVV10 was typically 35 to 45% narrower than by G₀W₀ in our tests."], "structure": {"cell": {"a": 7.341, "b": 8.59, "c": 11.189, "alpha": 69.69, "beta": 87, "gamma": 75.88}, "sites": [["C", "2i", 0.1173, 0.3633, 0.38], ["C", "2i", 0.1299, 0.8079, 0.4886], ["C", "2i", 0.2042, 0.0793, 0.8051], ["C", "2i", 0.2016, 0.9377, 0.9136], ["C", "2i", 0.2478, 0.2228, 0.8154], ["C", "2i", 0.2414, 0.9407, 0.0321], ["C", "2i", 0.2894, 0.2232, 0.9347], ["C", "2i", 0.2862, 0.0833, 0.0459], ["C", "2i", 0.2876, 0.8887, 0.4952], ["C", "2i", 0.3358, 0.0806, 0.1707], ["C", "2i", 0.381, 0.4809, 0.3702], ["H", "2i", 0.008, 0.9046, 0.436], ["H", "2i", 0.1766, 0.0787, 0.7114], ["H", "2i", 0.1689, 0.8254, 0.905], ["H", "2i", 0.1708, 0.7164, 0.439], ["H", "2i", 0.2504, 0.3325, 0.7307], ["H", "2i", 0.2405, 0.8318, 0.1177], ["H", "2i", 0.4192, 0.1676, 0.1754], ["H", "2i", 0.4604, 0.0325, 0.3858], ["H", "2i", 0.4964, 0.543, 0.3482], ["O", "2i", 0.3501, 0.8806, 0.5984], ["N", "2i", 0.1871, 0.3355, 0.4931], ["N", "2i", 0.2857, 0.9751, 0.2722], ["N", "2i", 0.3379, 0.4041, 0.4864], ["N", "2i", 0.3534, 0.9738, 0.3836], ["S", "2i", 0.0739, 0.7028, 0.6516], ["S", "2i", 0.237, 0.477, 0.2552], ["Cl", "2i", 0.3479, 0.404, 0.9439]], "relaxed_in": "r²SCAN+rVV10", "before_relaxation": {"source": "a measured one from the Crystallography Open Database", "space_group": "P-1", "cell": {"a": 7.551, "b": 8.743, "c": 11.269, "alpha": 69.3, "beta": 87.49, "gamma": 78.89}, "sites": [["C", "2i", 0.1193, 0.3593, 0.3803], ["C", "2i", 0.1334, 0.8041, 0.4911], ["C", "2i", 0.1966, 0.0678, 0.8127], ["C", "2i", 0.198, 0.9283, 0.919], ["C", "2i", 0.2388, 0.2078, 0.8215], ["C", "2i", 0.2423, 0.9294, 0.0368], ["C", "2i", 0.284, 0.209, 0.9385], ["C", "2i", 0.2866, 0.0701, 0.0487], ["C", "2i", 0.2884, 0.8867, 0.4962], ["C", "2i", 0.3396, 0.0689, 0.1725], ["C", "2i", 0.3793, 0.4744, 0.3724], ["H", "2i", 0.0333, 0.8857, 0.4414], ["H", "2i", 0.1667, 0.0665, 0.7339], ["H", "2i", 0.1692, 0.833, 0.912], ["H", "2i", 0.17, 0.7203, 0.4524], ["H", "2i", 0.237, 0.3021, 0.7493], ["H", "2i", 0.2422, 0.8348, 0.1085], ["H", "2i", 0.4113, 0.142, 0.1773], ["H", "2i", 0.45, 0.019, 0.386], ["H", "2i", 0.4791, 0.5258, 0.3531], ["O", "2i", 0.3486, 0.8817, 0.5976], ["N", "2i", 0.18, 0.3372, 0.4922], ["N", "2i", 0.2873, 0.9676, 0.2737], ["N", "2i", 0.3327, 0.4054, 0.4865], ["N", "2i", 0.3544, 0.9699, 0.3849], ["S", "2i", 0.0674, 0.709, 0.6525], ["S", "2i", 0.2447, 0.4652, 0.2579], ["Cl", "2i", 0.3407, 0.3899, 0.9459]]}}, "values": {"formation_energy_eV_per_atom": -0.007, "energy_above_hull_meV_per_atom": 331, "cohesive_energy_eV_per_atom": 4.84, "band_gap_eV": 2.87, "gap_is_direct": false, "least_direct_gap_eV": 2.89, "density_g_per_cm3": 1.62, "volume_Å3_per_atom": 11.45, "magnetic_order": "none", "covalent_groups_of_non_metals_per_formula_unit": {"C11H9ClN4OS2": 1}, "dimensions_of_bonding": 0, "is_polar": false, "nearest_neighbours_Å": {"H–N": 1.04, "C–H": 1.08, "C–O": 1.24, "C–N": 1.29, "C–C": 1.38, "C–S": 1.72, "C–Cl": 1.75}, "neighbours": {"C1": "1 N at 1.31 Å and 2 S at 1.73 and 1.74 Å", "C2": "2 H at 1.09 Å (107° apart), 1 C at 1.50 Å and 1 S at 1.81 Å (C–C–S 106°)", "C3, C4, C5 and C6": "1 H at 1.08 Å and 2 C at 1.38 to 1.40 Å (C–C–C 119 to 121°)", "C7": "2 C at 1.39 and 1.40 Å (122° apart) and 1 Cl at 1.75 Å", "C8": "3 C (2 at 1.40 and 1 at 1.45 Å)", "C9": "1 O at 1.24 Å, 1 N at 1.34 Å (O–C–N 122°) and 1 C at 1.50 Å", "C10": "1 H at 1.09 Å, 1 N at 1.29 Å and 1 C at 1.45 Å (N–C–C 120°)", "C11": "1 H at 1.08 Å, 1 N at 1.30 Å and 1 S at 1.72 Å (N–C–S 114°)", "H1, H2, H3, H4, H5, H6, H7 and H9": "1 C at 1.08 to 1.09 Å", "H8": "1 N at 1.04 Å, facing 1 O at 1.77 Å (N–H···O 175°)", "O": "1 C at 1.24 Å", "N1, N2 and N3": "1 C at 1.29 to 1.31 Å and 1 N at 1.36 Å (C–N–N 112 to 115°)", "N4": "1 H at 1.04 Å, 1 C at 1.34 Å and 1 N at 1.36 Å (C–N–N 120°)", "S1 and S2": "2 C at 1.72 to 1.81 Å (87 to 98° apart)", "Cl": "1 C at 1.75 Å"}, "lowest_mixture_of_other_formulas": [{"formula": "C", "share_of_atoms": 0.39}, {"formula": "NH4Cl", "space_group": "P-43m", "share_of_atoms": 0.214, "formation_energy_eV_per_atom": -0.706, "structure_is_from": "the Materials Project"}, {"formula": "(NH4)2S5", "space_group": "P2_1/c", "share_of_atoms": 0.191, "formation_energy_eV_per_atom": -0.3, "structure_is_from": "the Materials Project"}, {"formula": "(NH4)2SO4", "space_group": "Pna2_1", "share_of_atoms": 0.115, "formation_energy_eV_per_atom": -0.92, "structure_is_from": "the Materials Project"}, {"formula": "N2", "space_group": "P4_2/mnm", "share_of_atoms": 0.061, "formation_energy_eV_per_atom": -0.047, "structure_is_from": "the Materials Project"}, {"formula": "NH4CH2O2N", "space_group": "Ibam", "share_of_atoms": 0.028, "formation_energy_eV_per_atom": -0.731, "structure_is_from": "the Materials Project"}], "energy_above_that_mixture_meV_per_atom": 331}, "measured": ["Measured at an unlisted temperature: a = 7.551 Å, b = 8.743 Å, c = 11.269 Å, α = 69.30°, β = 87.49° and γ = 78.89° (Mohan et al., Acta Crystallographica E, 2011; COD 2231814). The relaxed volume is 6.1% smaller. In the measured cell, the relaxed fractional coordinates put every atom but H within 0.16 Å of its measured place, and every H within 0.31 Å. A measured place of H is often rough, above all where it was found with X-rays, which hardly see H and put it too near the atom that it is bonded to."], "notes_on_the_results": {"notes": ["DFT reaches this structure both by itself and after a learned potential has taken the relaxation's first steps. No distortion of lower symmetry was looked for, except any that an order of spins or orbitals brings, so the crystal may be unstable against one.", "Its volume ends 6% smaller than in the measured structure from which it began. The calculation leaves out thermal and zero-point expansion.", "The strongest bonds, judged by their lengths, form separate C₁₁H₉ON₄S₂Cl groups, and the shortest contact between those is H–O at 1.77 Å. Between atoms other than H it is O–N at 2.81 Å.", "No moments survive from a start with parallel spins.", "The band gap is indirect, from the zone-boundary point k = (0.5, 0, 0) to Γ. The least direct gap lies at the zone-boundary point k = (0.5, 0, 0). Here k is in the reciprocal axes of the conventional cell."]}, "run_times": {"relaxation_and_ground_state": ["The learned potential PET-MAD, first guess at the structure, which DFT may not use (56 atoms): 29 s on 4 vCPUs (AMD EPYC).", "r²SCAN+rVV10 single point, 2 runs (56 atoms, 18 k-points, spin-polarised): 17 s each on 16 vCPUs.", "r²SCAN+rVV10 relaxation, 4 runs (56 atoms): from 9 s (18 k-points, 2 steps) to 44 s (18 k-points, 16 steps) on 16 vCPUs (AMD EPYC), summing to 1.9 min.", "r²SCAN+rVV10 single point with band energies, 3 runs (56 atoms, 18 k-points): from 12 s (bands at 15 k-points) to 31 s (bands at 94 k-points) on 16 vCPUs (AMD EPYC), summing to 59 s.", "Together these used 57 vCPU-minutes."]}}